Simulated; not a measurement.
{"step": "H2O* + O* → 2 OH*", "face": "NiAl(110)", "about": "Part of a network of reactions for the thermal atomic layer deposition of NiAl on itself. The slab was cut from the crystal at rev-vdW-DF2's lattice (a = 2.881 Å), and is 6.2 Å thick, with its lowest 50% of atoms held and Al and Ni outermost. In rev-vdW-DF2 it had the lowest surface energy of 8 endings of 5 low-index faces that aren't polar, each in its smallest cell, at chemical potentials midway between those of the film's equilibria with its two neighbouring solids. In rev-vdW-DF2's tests of this slab with Cl, CO and an adatom, a finer k-mesh than the energies' moved an energy of adsorption by up to 0.02 eV (1.2%), a wider cell (where the site was the same) by 0.01 eV (1.1%), and more held layers by 0.04 eV (2.9%), where the percentages are of those energies' mean size.", "method": "Plane-wave PAW DFT in our DFT code. rev-vdW-DF2 made the structures and vibrations, from starts that learned potentials proposed, and r²SCAN+rVV10, optB88-vdW and RPBE are single points on those structures. optB88-vdW is close kin to rev-vdW-DF2, so their agreement shows little, and RPBE has no dispersion, so it binds large fragments too weakly. A star marks what is adsorbed. Each fragment is alone in its cell on a clean face, where a film that grows is crowded and rough. Energies are electronic, with no zero-point energy unless they say so. The slab is Al32Ni32, with its lowest 32 atoms held, in a cell of 0.94 nm² by 22.5 Å, with a dipole correction. Its k-mesh is 2×2 shifted for structures and 3×3 for energies, which are extrapolated from a Gaussian smearing of 0.2 eV. Each energy had a search for lower electronic states. rev-vdW-DF2's also tested for a magnet, and the other methods have spin only where it found one. Wavenumbers are with the slab held still, so by the reduced mass the stretch of a bond to one of its atoms is too low, by up to about half where that atom is much the lighter. Reactants and products are each at their lowest found, and apart, from runs that aren't among those timed here. Atoms count as bonded within 1.22 times the sum of their covalent radii plus 0.1 Å, and hollows of different stacking aren't told apart.", "search": "The learned potential PET-MAD began 18 scans and 40 guesses with the bonds half made, and refined the lowest, which it also tried at 24 other places. Another learned potential climbed from 32 copies of the lowest tops. DFT tried 4 of the lowest paths, and a lower one may exist. Moves between sites and conformers are taken to be faster than the step. One calculator jumped between all these structures, which is the likely cause of any warning on its trajectory's energy.", "known_errors": ["Against 15 barriers of small molecules on Ru, Rh, Ir and NiAl, derived from measurements (three are those of functionals that match molecular beams, one of them RPBE), the mean absolute error was 0.41 eV (46% of the mean size) in rev-vdW-DF2, 0.50 (55%) in r²SCAN+rVV10, 0.35 (39%) in optB88-vdW and 0.16 (18%) in RPBE. On average rev-vdW-DF2 put the 7 from the gas 0.56 eV (77%) too low, the 5 splittings on the surface 0.29 eV (31%) too low and the 3 recombinations 0.28 eV (22%) too high. In rev-vdW-DF2, 29 differences between them of over 0.2 eV (0.87 on average) were 58% off, and 86% had the right sign. So rev-vdW-DF2 missed our pass mark (0.2 eV and 25%, with differences under 50% off and 85% right in sign). RPBE met it. Trends between faces are barely tested. No measured case had a halogen, a precursor or a large ligand, or was on Mo or a silicide.", "A random 162 steps were searched again on PET-MAD alone, about three times as hard and from another seed. In rev-vdW-DF2 its top was over 0.1 eV lower (about 14% of a typical barrier) in 24, and that much higher in 11. Only 10 of the lower ones were converged saddles that lead to the products, and those were at most 0.5 eV lower.", "As a test of the program alone, VASP made r²SCAN+rVV10 single points on the same structures for 1099 steps of smaller fragments without spin. Its barriers differed from our DFT code's by a mean 0.004 eV (0.6% of their mean size), and by at most 0.03."], "outcome": "The top is a saddle that was converged on DFT's forces, with a negative curvature along its mode. DFT relaxations from its two sides gave the structures before and after it. Those could stop at 0.05 eV/Å, so either may be a shelf and no true minimum.", "top_above_the_reactants_eV": {"rev-vdW-DF2": 0.26, "r²SCAN+rVV10": 0.33, "optB88-vdW": 0.27, "RPBE": 0.4, "range": "0.14 eV, 44% of their mean size (0.07 eV without RPBE)"}, "reaction_energy_eV": {"rev-vdW-DF2": -0.11, "r²SCAN+rVV10": -0.14, "optB88-vdW": -0.11, "RPBE": 0.04, "range": "0.18 eV, of values near zero (0.03 eV without RPBE)", "signs": "differ, but only by RPBE's"}, "rates": {"about": "By transition-state theory, at kT/h over the highest in free energy of the top and the two sides, with no tunnelling, diffusion or count of equivalent paths. Where two fragments meet, a constant is per site, and is to be multiplied by both coverages. The adsorbate's atoms vibrate harmonically on a rigid slab, with imaginary modes and those under 50 cm⁻¹ raised to that, which understates the entropy of what is loosely bound.", "°C": [200, 300, 400], "forward": {"rev-vdW-DF2_zero_point_change_to_the_top_eV": -0.13, "rev-vdW-DF2_prefactor_over_the_top_at_300_°C_per_s": "1.3e+12", "log10_rate_constant_per_s": {"rev-vdW-DF2": [10.6, 10.9, 11.1], "r²SCAN+rVV10": [10.0, 10.3, 10.6], "optB88-vdW": [10.5, 10.8, 11.0], "RPBE": [9.2, 9.7, 10.1], "range": [1.4, 1.2, 1.0], "range_without_RPBE": [0.6, 0.6, 0.5]}}, "backward": {"rev-vdW-DF2_zero_point_change_to_the_top_eV": -0.08, "rev-vdW-DF2_prefactor_over_the_top_at_300_°C_per_s": "1.5e+12", "log10_rate_constant_per_s": {"rev-vdW-DF2": [9.1, 9.6, 10.0], "r²SCAN+rVV10": [8.1, 8.8, 9.3], "optB88-vdW": [9.0, 9.5, 9.9], "RPBE": [9.3, 9.7, 10.1], "range": [1.2, 0.9, 0.8], "range_without_RPBE": [1.0, 0.8, 0.7]}}}, "in_rev-vdW-DF2": {"apart": {"H2O*": "O to 1 Al", "O*": "O to 2 Al and 1 Ni", "OH*": "O to 2 Al"}, "along_the_path": {"before": {"eV_against_the_top_on_the_structures_mesh": -0.3, "parting_O1–H2_Å": 0.99, "forming_H2–O4_Å": 2.5, "bonded": "O to 1 Al; O to 2 Al and 1 Ni"}, "top": {"eV_against_the_top_on_the_structures_mesh": 0.0, "parting_O1–H2_Å": 1.24, "forming_H2–O4_Å": 1.26, "bonded": "O to 1 Al; O to 2 Al and 1 Ni"}, "after": {"eV_against_the_top_on_the_structures_mesh": -0.36, "parting_O1–H2_Å": 1.79, "forming_H2–O4_Å": 0.99, "bonded": "O to 1 Al; O to 1 Al and 1 Ni"}}, "at_the_top": {"bonds_to_the_slab_Å": {"O1–Al(s)": [1.93], "O4–Al(s)": [1.86, 2.04], "O4–Ni(s)": [2.06]}, "own_bonds_Å": {"O1–H2": 1.24, "O1–H3": 0.97, "H2–O4": 1.26}, "bader_charge_e": -1.64, "bader_charges_e": {"O1": -1.32, "H2": 0.61, "H3": 0.56, "O4": -1.49}, "work_function_eV": {"clean": 4.89, "with_it": 4.51}, "d_band_centre_of_the_bonded_atoms_when_clean_eV": -1.53, "largest_move_of_a_slab_atom_Å": 0.28, "wavenumbers_cm-1": "1043i 124 187 266 321 396 428 597 802 1228 1479 3635", "structure_Å": "O1 0.00 0.00 1.85; H2 0.62 -1.06 1.67; H3 0.43 0.57 2.52; O4 1.21 -2.05 1.16; Al(s) -0.70 0.77 0.23; Al(s) 0.94 -3.82 0.19; Al(s) 2.60 -1.55 0.04; Ni(s) -0.11 -1.64 -0.36"}}, "run_times": ["a search for a fragment's poses with the learned potential PET-MAD (67 atoms): 101 s on 16 vCPUs (AMD EPYC).", "a search for a step's saddles with the learned potential PET-MAD (68 atoms): 1,117 s on 16 vCPUs (AMD EPYC).", "rev-vdW-DF2 search for a saddle and its ends in our DFT code, with the learned potential PET-MAD choosing the steps, 2 runs (68 atoms): 250 to 680 s each on 16 vCPUs (AMD EPYC).", "rev-vdW-DF2 relaxation of a slab in our DFT code (64 atoms): 23 s on 16 vCPUs (AMD EPYC).", "rev-vdW-DF2 single point on a slab in our DFT code, with a search for lower electronic states, 3 runs (64 to 68 atoms): 11 to 238 s each on 16 vCPUs (AMD EPYC, Intel Xeon).", "r²SCAN+rVV10 single point on a slab in our DFT code, with a search for lower electronic states, 2 runs (64 to 68 atoms): 71 to 87 s each on 16 vCPUs (AMD EPYC).", "optB88-vdW single point on a slab in our DFT code, with a search for lower electronic states, 2 runs (64 to 68 atoms): 18 to 31 s each on 16 vCPUs (AMD EPYC).", "RPBE single point on a slab in our DFT code, with a search for lower electronic states, 2 runs (64 to 68 atoms): 17 to 34 s each on 16 vCPUs (AMD EPYC).", "searches for saddles and their ends with a learned potential, and not DFT (68 atoms): 21 s on one shared H100.", "rev-vdW-DF2 force constants of an adsorbate by finite differences in our DFT code (68 atoms): 246 s on 16 vCPUs (AMD EPYC)."]}